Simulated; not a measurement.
{"formula": "AlNbO4", "space_group": "P2/c", "property": "surface energy and band edges", "of": {"face": "(1 1 1)", "termination": "O, with O at 0.39 Å and O at 0.56 Å beneath it as cut"}, "method": {"name": "r²SCAN on a slab, with HSE06 for the band edges that are marked so", "program": "dft", "known_error": "In our tests on ten faces, ionisation energies were on average 0.4 eV off in HSE06 and 0.8 in r²SCAN, and up to 1.1 and 1.7 too low (MgO), and seven faces' affinities 0.3 and 0.4 eV off on average, and up to 0.9 and 1.2; the surface energy is untested."}, "notes": ["The band edges are the crystal's own, and leave out the face's states in the gap.", "The cut breaks 9.3 Al–O (1.88 to 1.96 Å) and 4.7 Nb–O (1.96 Å) bonds per nm², for the two new faces together.", "The slab is bare and stoichiometric. A learned potential (PET-OMat) chose its cut and starting positions, from which r²SCAN relaxed it, with its middle held. A reconstruction may have been missed.", "The remaining notes are on the crystal's structure and ground state.", "In a wide-gap oxide of Ti, V, Nb, Ta, Mo or W, the gap in r²SCAN is typically 0 to 15% below the measured edge of absorption, by our tests."], "values": {"surface_energy_J_per_m2": 1.05, "ionisation_energy_eV": 7.66, "electron_affinity_eV": 3.96, "ionisation_energy_hse06_eV": 8.43, "electron_affinity_hse06_eV": 3.67, "gap_at_face_eV": 3.45, "filled_surface_states_above_valence_top_eV": 0.25, "tensile_surface_stress_averaged_over_directions_N_per_m": 3.0, "outer_atoms_move_out_from_slab_middle_A": {"O": -0.05}}, "structure": {"cell": {"a": 4.542, "b": 5.45, "c": 4.867, "beta": 91.88}, "sites": [["Al", "2e", 0, 0.1572, 0.25], ["Nb", "2f", 0.5, 0.6894, 0.25], ["O", "4g", 0.2227, 0.11, 0.9299], ["O", "4g", 0.2665, 0.3817, 0.4137]], "relaxed_in": "r²SCAN", "starting_structure": "a calculated one from the Alexandria database", "slab": {"atoms": 72, "thickness_A": 16.8, "surface_cell": {"a": 6.77, "b": 7.09, "gamma": 63.6}}}, "ground_state": {"method": "r²SCAN", "program": "dft", "energy_above_hull_meV_per_atom": 15, "magnetic_order": "none"}, "notes_on_the_results": {"notes": ["The remaining notes are on the crystal's structure and ground state.", "The crystal lies 15 meV per atom above another structure of this formula, one from the Materials Project in space group C2/m."]}, "run_times": {"this_property": ["The learned potential PET-OMat, first guess at the structure, which DFT may not use (12 atoms): 7 s on 4 vCPUs (AMD EPYC).", "The learned potential PET-OMat, screening and relaxations of candidate slabs, 3 runs (at most 128 atoms): from 83 s (1 face) to 8.0 min (13 faces) on 16 vCPUs (AMD EPYC), summing to 11 min.", "r²SCAN relaxation in a fixed cell, 6 runs (cell with vacuum): from 8 s (24 atoms, 16 k-points, 5 steps) to 29 s (60 atoms, 12 k-points, 7 steps) on 16 vCPUs (AMD EPYC), summing to 2.0 min.", "r²SCAN single point, 7 runs: from 7 s (12 atoms, 5×5×5 k-mesh) to 21 s (48 atoms, 4 k-points, cell with vacuum) on 4 vCPUs (AMD EPYC), summing to 80 s.", "r²SCAN single point, 5 runs (cell with vacuum): from 9 s (36 atoms, 25 k-points) to 16 s (72 atoms, 9 k-points) on 16 vCPUs (AMD EPYC), summing to 63 s.", "r²SCAN single point with band energies, 3 runs (cell with vacuum): from 21 s (36 atoms, 25 k-points, bands at 38 k-points) to 47 s (60 atoms, 15 k-points, bands at 29 k-points) on 16 vCPUs (AMD EPYC), summing to 97 s.", "r²SCAN single point with band energies, 2 runs (12 atoms, bands at 1 k-point): 5 s (60 k-points) and 6 s (48 k-points) on 4 vCPUs (AMD EPYC).", "HSE06 single point with band energies (12 atoms, 48 k-points, bands at 7 k-points): 11 s on 16 vCPUs (AMD EPYC).", "HSE06 single point, 3 runs (cell with vacuum): from 16 s (24 atoms, 9 k-points) to 20 s (48 atoms, 4 k-points) on 16 vCPUs (AMD EPYC), summing to 54 s.", "Together these used 4.5 vCPU-hours.", "These runs were for 3 cuts of its faces together."]}}